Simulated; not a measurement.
{"formula": "Ca8AgGa2", "space_group": "C2/m", "property": "plasma frequency and Fermi velocity", "method": {"name": "r²SCAN", "program": "The DFT code and BoltzTraP2 26.3.1", "known_error": "In our tests on 28 metals, its plasma frequencies missed the measured ones by 13% in the median and were mostly too high, most of all in the magnets Fe and FeSn, at 1.7 and 2.6 times the measured."}, "notes": ["BoltzTraP2 interpolated the bands from 1352 irreducible k-points. The sums over the Fermi surface are at 300 K, without spin–orbit coupling. The plasma frequency is Drude's, unscreened. All electrons are taken to have one mean free path λ, which isn't calculated. Correlations that make electrons heavier are left out."], "values": {"plasma_frequency_eV": 1.79, "rms_fermi_velocity_1e5_m_per_s": 2.53, "resistivity_times_mean_free_path_1e-16_ohm_m2": 43.6, "lowest_plasma_frequency_eV": 1.44, "highest_plasma_frequency_eV": 1.99, "resistivity_times_mean_free_path_along_best_axis_1e-16_ohm_m2": 37.7, "resistivity_times_mean_free_path_along_worst_axis_1e-16_ohm_m2": 62.1}, "structure": {"cell": {"a": 18.876, "b": 5.208, "c": 7.366, "beta": 108.32}, "sites": [["Ca", "4i", 0.0978, 0, 0.4525], ["Ca", "4i", 0.1689, 0, 0.9614], ["Ca", "4i", 0.2958, 0, 0.6884], ["Ca", "4i", 0.4678, 0, 0.2098], ["Ag", "2a", 0, 0, 0], ["Ga", "4i", 0.3169, 0, 0.2947]], "relaxed_in": "r²SCAN", "starting_structure": "a calculated one from the Alexandria database"}, "ground_state": {"method": "r²SCAN", "program": "dft", "energy_above_hull_meV_per_atom": 23, "magnetic_order": "none"}, "notes_on_the_results": {"notes": ["The plasma frequency is 1.99 eV along b, 1.89 at 20° from [10−1] and 1.44 at 29° from [101], with a root mean square of 1.79. On their own k-mesh, these sums have 0.60 states per eV and atom at the Fermi level.", "The resistivity times λ is 37.7 × 10⁻¹⁶ Ω m² at 18° from [10−1], 38.2 along b and 62.1 at 31° from [101], with a harmonic mean of 43.6."]}, "run_times": {"this_property": ["r²SCAN single point with band energies, 7 runs (11 atoms, 144 k-points): from 11 s (bands at 176 k-points) to 47 s (bands at 1,352 k-points) on 16 vCPUs, summing to 2.8 min.", "BoltzTraP2, band interpolation and Boltzmann transport, 4 runs (11 atoms, 7 bands): from 2 s (70 irreducible k-points) to 8 s (1,352 irreducible k-points) on 4 vCPUs (AMD EPYC), summing to 16 s.", "Together these used 45 vCPU-minutes."]}}